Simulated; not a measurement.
{"formula": "Nb3TeCl7", "space_group": "P-3m1", "property": "Seebeck coefficient against doping and temperature", "of": {"carriers": "electrons"}, "method": {"name": "Boltzmann equation at a constant relaxation time, on HSE06's bands with spin–orbit coupling, as our own script fitted them to its levels and r²SCAN's", "program": "The DFT code and BoltzTraP2 26.3.1", "known_error": "In our tests on 16 doped crystals with gaps under 1 eV in r²SCAN, it missed 66 measured coefficients by 20 μV/K in the median, and nine in ten by under 70. Our checks add no k-points between the lines that a note describes, so a value can occasionally be off by several times what they show, above all where many bands cross near an edge, as in a supercell."}, "notes": ["Each mass is that of one parabolic band with as many electrons and the same conductivity or Seebeck coefficient. Those are of the electrons alone, and count the undoped crystal's own among them.", "The values without an axis are for grains of all orientations side by side.", "While one sign of carrier conducts, the coefficient depends on how the relaxation time changes with energy, and not on its length. The second set of values has scattering in proportion to the density of states, which in doped crystals missed measurements by more, nearly always falling short, and sometimes had the wrong sign.", "The highest power factor is sought among the dopings of 10¹⁷ to 10²¹ per cm³ that give the coefficient the carriers' own sign, and leave the Fermi level within 0.5 eV of the gap.", "Doping only moves the Fermi level in the static crystal's bands, which is crude at 10²¹ per cm³. Phonon drag and polarons are left out, and whether the crystal can be so doped or so heated isn't calculated."], "caution": "Some of these results are doubtful; see the notes after them.", "structure": {"cell": {"a": 6.892, "c": 12.646}, "sites": [["Nb", "6i", 0.473, 0.527, 0.2399], ["Te", "2d", "1/3", "2/3", 0.4087], ["Cl", "2d", "1/3", "2/3", 0.8684], ["Cl", "6i", 0.1655, 0.8345, 0.6592], ["Cl", "6i", 0.1677, 0.8323, 0.1154]], "relaxed_in": "r²SCAN+rVV10", "starting_structure": "a calculated one from the Materials Project"}, "values": {"net_doping_per_cm3": [1e+18, 1e+19, 1e+20, 1e+21], "seebeck_coefficient_microvolt_per_K": {"300 K": [-750, -551, -353, -157], "600 K": [-783, -584, -385, -182], "900 K": [-778, -590, -391, -185]}, "seebeck_coefficient_with_scattering_by_density_of_states_microvolt_per_K": {"300 K": [-746, -548, -352, -176], "600 K": [-819, -620, -422, -225], "900 K": [-818, -630, -431, -228]}, "seebeck_coefficient_by_axis_microvolt_per_K": {"a": {"300 K": [-751, -553, -355, -158], "600 K": [-784, -585, -386, -182], "900 K": [-779, -591, -392, -186]}, "c": {"300 K": [-739, -540, -342, -146], "600 K": [-776, -578, -379, -176], "900 K": [-765, -586, -387, -182]}}, "conductivity_over_relaxation_time_1e18_per_ohm_m_s": {"300 K": [0.0048, 0.048, 0.47, 4.3], "600 K": [0.0036, 0.036, 0.36, 3.3], "900 K": [0.003, 0.029, 0.29, 2.7]}, "conductivity_over_relaxation_time_by_axis_1e18_per_ohm_m_s": {"a": {"300 K": [0.0062, 0.062, 0.61, 5.6], "600 K": [0.0047, 0.047, 0.47, 4.4], "900 K": [0.004, 0.039, 0.39, 3.6]}, "c": {"300 K": [0.0018, 0.018, 0.18, 1.6], "600 K": [0.0013, 0.013, 0.13, 1.2], "900 K": [0.001, 0.01, 0.1, 0.94]}}, "undoped_seebeck_coefficient_microvolt_per_K": {"900 K": -337}, "undoped_seebeck_coefficient_with_scattering_by_density_of_states_microvolt_per_K": {"900 K": -409}, "undoped_seebeck_coefficient_by_axis_microvolt_per_K": {"a": {"900 K": -384}, "c": {"900 K": null}}, "undoped_conductivity_over_relaxation_time_1e18_per_ohm_m_s": {"900 K": 0.00047}, "undoped_conductivity_over_relaxation_time_by_axis_1e18_per_ohm_m_s": {"a": {"900 K": 0.0006}, "c": {"900 K": 0.0002}}, "undoped_carriers_of_each_sign_per_cm3": {"900 K": 1.1e+17}, "fermi_level_above_the_conduction_band_bottom_eV": {"300 K": [-0.17, -0.11, -0.05, 0.02], "600 K": [-0.39, -0.27, -0.15, -0.02], "900 K": [-0.61, -0.43, -0.25, -0.06]}, "conductivity_mass_in_electron_masses": {"300 K": [5.9, 5.9, 6.0, 6.6], "600 K": [7.9, 7.9, 7.9, 8.5], "900 K": [9.6, 9.6, 9.7, 10]}, "seebeck_mass_in_electron_masses": {"300 K": [7.3, 7.3, 7.2, 6.5], "600 K": [4.7, 4.7, 4.6, 4.1], "900 K": [3.3, 3.3, 3.2, 2.8]}, "highest_power_factor_over_relaxation_time_1e10_W_per_m_K2_s": {"300 K": 11, "600 K": 11, "900 K": 9.4}, "doping_at_that_power_factor_per_cm3": {"300 K": 7e+20, "600 K": 9e+20, "900 K": 9e+20}, "seebeck_coefficient_at_that_power_factor_microvolt_per_K": {"300 K": -183, "600 K": -196, "900 K": -200}, "gap_of_these_bands_eV": 1.57}, "ground_state": {"method": "r²SCAN+rVV10", "program": "dft", "energy_above_hull_meV_per_atom": 0, "magnetic_order": "none"}, "notes_on_the_results": {"notes": ["The electrons are so heavy that they may hop rather than move in bands, which the calculation assumes.", "The bands are r²SCAN's, corrected by a fit to HSE06's own levels at 31 k-points. Near the edges the fit misses a point that is left out of it by about 2 meV, on average.", "The bands have a gap of 1.57 eV, against a gap of 0.89 eV in r²SCAN with spin–orbit coupling.", "The sums count the calculated bands' states within 1.2 eV of the band edges, with BoltzTraP2's limit on the Fermi function's argument (fd._FD_XMAX) set to 60. For the second set, our script finds the mean squared velocity at each energy in bins of 0.005 meV, on up to eight randomly shifted k-meshes.", "BoltzTraP2 interpolated the bands from 88 k-points that symmetry leaves distinct, and misses further points near the edges by about 1 meV. The crystal's lattice planes lie up to 12.6 Å apart, so each k-point near a band edge was put on a line of 12 across the zone, at right angles to those planes. As a check, the sums were repeated with lines of half as many, and with a Fourier series that is smoother from one line to the next, each time with other random shifts. That changes the given tables of Seebeck coefficients and conductivities by 3% or less, with a coefficient's size taken as at least 86 μV/K and at most 500. Any that it changes by over 5%, or doesn't give, is null, as is an axis's coefficient wherever its conductivity is. So is any mass or power factor that rests on one, or itself changes by over 10%, or whose best doping isn't settled.", "The undoped crystal's own electrons and holes change the coefficient by 10 μV/K or more up to 10¹⁸ per cm³ at 900 K, and the second set's often at heavier doping and lower temperature too. Those values hang on the gap, and on giving electrons and holes the same relaxation time.", "The undoped values hang on the gap, and the coefficient above all on the assumption that electrons and holes have the same relaxation time. At 300 and 600 K so few carriers cross the gap that they aren't given.", "The remaining notes are on the crystal's structure and ground state.", "At its size, the gap in r²SCAN+rVV10 is typically 20 to 40% too narrow, by our tests, and can be under half the real one."]}, "run_times": {"this_property": ["r²SCAN single point (22 atoms, 36 k-points): 12 s on 4 vCPUs (AMD EPYC).", "r²SCAN single point (22 atoms, 108 k-points): 11 s on 16 vCPUs (AMD EPYC).", "r²SCAN single point with band energies, 3 runs (22 atoms, 75 k-points): from 8 s (bands at 11 k-points) to 15 s (bands at 51 k-points) on 16 vCPUs (AMD EPYC), summing to 34 s.", "r²SCAN+SOC single point with band energies, 3 runs (22 atoms, 75 k-points): from 37 s (bands at 34 k-points) to 53 s (bands at 17 k-points) on 16 vCPUs, summing to 2.2 min.", "Gaussian-process model of a hybrid's correction to the bands, 3 runs: 1 s each on 4 vCPUs (AMD EPYC), summing to 3 s.", "HSE06+SOC single point with band energies, 4 runs (22 atoms, 9 k-points, light settings): from 3.5 min (bands at 5 k-points) to 5.4 min (bands at 9 k-points) on 32 vCPUs (Intel Xeon), summing to 17 min.", "r²SCAN+SOC single point with band energies (22 atoms, 75 k-points, bands at 63 k-points): 94 s on 16 vCPUs (Intel Xeon).", "BoltzTraP2, band interpolation and Boltzmann transport, 3 runs (22 atoms, 12 bands): from 9 s (88 irreducible k-points) to 12 s (46 irreducible k-points) on 4 vCPUs (AMD EPYC), summing to 32 s.", "Together these used 10 vCPU-hours."]}}